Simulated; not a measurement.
{"formula": "Hf3ZrO8", "space_group": "P-1", "property": "point defect", "of": {"defect": "Cl on O's site", "site": ["O", "2i", 0.4289, 0.3458, 0.8335]}, "method": {"name": "HSE06 supercell at one k-point, with the atoms held where r²SCAN left them after a search in PBEsol, and corrected for its size", "program": "VASP 6.6.1, with our DFT code for the band gap and the permittivities, and pydefect 0.10.1 for the correction", "known_error": "Twenty donors' levels were 0.13 eV from measured ones on average, but the eight deeper than 0.1 eV were 0.3 off and the worst 1.2."}, "notes": ["VASP then ran HSE06 on three of the defect's structures and on the perfect cell, with the atoms held. Those are the states that were stable in r²SCAN or might become so, and the hybrid hasn't tested any other charge. The valence-band top is the perfect cell's highest level, moved by r²SCAN's step from its k-point to the true top, and the gap of 5.5 eV is HSE06's by our DFT code. These values leave out spin–orbit coupling, which hardly changes the ground state's gap.", "Only the nearest neighbours are listed, so longer bonds may be left out.", "The remaining notes are on the crystal's structure and ground state.", "The gap in r²SCAN is typically 20 to 30% too narrow, by our tests."], "caution": "Some of these results are doubtful; see the notes after them.", "values": {"host_band_gap_eV": 5.51, "stable_charges": [1, 0], "further_charges_may_be_stable": true, "transition_levels": [{"charges": "+1/0", "above_valence_band_eV": 4.86, "below_conduction_band_eV": 0.65}]}, "structure": {"cell": {"a": 5.124, "b": 5.304, "c": 10.385, "alpha": 89.94, "beta": 89.92, "gamma": 80.54}, "sites": [["Hf", "2i", 0.2232, 0.2082, 0.4791], ["Hf", "2i", 0.2236, 0.2084, 0.9794], ["Hf", "2i", 0.2244, 0.7089, 0.7712], ["Zr", "2i", 0.224, 0.7088, 0.2711], ["O", "2i", 0.0497, 0.9791, 0.1281], ["O", "2i", 0.0504, 0.4769, 0.1206], ["O", "2i", 0.0526, 0.9777, 0.6284], ["O", "2i", 0.0536, 0.4797, 0.6207], ["O", "2i", 0.4289, 0.3458, 0.8335], ["O", "2i", 0.4303, 0.342, 0.3333], ["O", "2i", 0.4306, 0.844, 0.4175], ["O", "2i", 0.4314, 0.8451, 0.9164]], "relaxed_in": "r²SCAN", "starting_structure": "an ordered model of a disordered alloy, made by putting other elements into a structure from the Materials Project or the Crystallography Open Database and relaxing it with the learned potential PET-OMat"}, "ground_state": {"method": "r²SCAN", "program": "our DFT code", "energy_above_hull_meV_per_atom": 0, "magnetic_order": "none"}, "notes_on_the_results": {"notes": ["Charges from +1 to −1 were calculated, in a supercell of 96 atoms whose images lie 10.6 Å apart. There, at one mean-value k-point, away from Γ, VASP relaxed eleven defect structures with PBEsol, and then, with r²SCAN, the best at each charge that the defect held. A relaxation stops, often at its first step in the second functional, once it is predicted to gain under 4 meV more in the first or 8 meV in the second, and that gain is counted. One that runs out of steps may have up to 50 meV left. The size correction (after Kumagai and Oba) uses a static permittivity of 15 to 21 by axis. Of three sites it is on the one that is lowest at a charge of +1, by 0.50 and 0.63 eV in PBEsol. Its other charges were started only there, and on another site its levels may differ. Of the eight sites that O has, only three were calculated.", "As the Fermi level rises through the gap, the defect's charge goes from +1 to 0. (+1/0) lies 4.86 eV above the valence-band top and 0.65 eV below the conduction-band bottom. No negative state was found to be stable in the gap (but no starting structure put a second electron into the first one's distortion).", "Counting from the valence-band top, the study from r²SCAN's energies, in the same gap, has (+1/0) at 4.61 eV. That study's energy at a charge of 0 isn't plain r²SCAN's, whose self-interaction tends to spread a carrier. The trapped electron's energy is taken from its orbital, as calculated in the same structure without that carrier.", "At a charge of +1, it has 2 Hf at 2.39 to 2.56 Å, 1 Zr at 2.41 Å and 5 O at 2.61 to 2.78 Å, where O had 2 Hf at 2.04 to 2.14 Å, 1 Zr at 2.06 Å and 4 O at 2.53 to 2.94 Å, and lies 0.6 Å off the site. At a charge of 0, with one unpaired electron and 64% of the atoms' spin on one Zr, it has 2 Hf at 2.40 to 2.58 Å, 1 Zr at 2.42 Å and 5 O at 2.64 to 2.82 Å, where O had 2 Hf at 2.04 to 2.14 Å, 1 Zr at 2.06 Å and 4 O at 2.53 to 2.94 Å, and lies 0.7 Å off the site.", "With self-interaction taken out, the study in r²SCAN traps an electron 0.91 eV from the conduction-band bottom, at a charge of 0. Methods can differ by half an eV or more on such a carrier, even on one structure.", "At a charge of −1 the extra electrons spread widely from each of the search's usual starting structures that settled in PBEsol, whose conduction band lies too low. So four distorted starting structures were relaxed again at a k-point where that band lies 0.16 eV higher. None gave a settled structure with those electrons localised in the gap. A DX centre isn't ruled out.", "HSE06 often makes so wide a gap too narrow, by a few tenths of an eV or, in the widest, by over 2 eV, so levels may lie further from one edge or both than is given, and one just inside the true gap may be missed."]}, "run_times": {"this_property": ["Our DFT code, r²SCAN single point (24 atoms, 40 k-points): 18 s on 4 vCPUs (AMD EPYC).", "Our DFT code, HSE06 single point with band energies (24 atoms, 18 k-points, bands at 2 k-points): 1.8 min on 16 vCPUs (AMD EPYC).", "Our DFT code, r²SCAN single point with band energies (24 atoms, 72 k-points, bands at 4 k-points): 12 s on 16 vCPUs (AMD EPYC).", "Our DFT code, r²SCAN DFPT Γ-point phonons, permittivity and Born charges with their ground state (24 atoms, 40 k-points, further k-points of its own for the field's response): 94 s on 16 vCPUs (AMD EPYC).", "pydefect, finite-size charge corrections, 16 runs: 2 to 4 s each on 4 vCPUs (AMD EPYC), summing to 49 s.", "Its runs, timed or not, include those on the perfect crystal, and the semilocal search for the defect's structures."]}}